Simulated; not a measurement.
{"formula": "Y6P5Se", "space_group": "C2/m", "property": "electric field gradients and quadrupole couplings", "method": {"name": "r²SCAN", "program": "dft", "known_error": "In our tests on 74 crystals, 83 quadrupole couplings of various elements lay typically 10% from the measured ones, and within 25% four times in five, though small ones can be far off."}, "notes": ["The gradients are for atoms at rest. Vzz is the tensor's principal value of largest size. A site's number counts its element's sites in the structure's order."], "caution": "Some of these results are doubtful; see the notes after them.", "structure": {"cell": {"a": 6.977, "b": 12.073, "c": 6.972, "beta": 109.53}, "sites": [["Y", "4i", 0.2425, 0, 0.7554], ["Y", "8j", 0.2436, 0.1713, 0.245], ["P", "2a", 0, 0, 0], ["P", "4g", 0, 0.3357, 0], ["P", "4h", 0, 0.1669, 0.5], ["Se", "2d", 0, 0.5, 0.5]], "relaxed_in": "r²SCAN", "starting_structure": "a calculated one from the Alexandria database"}, "values": {"sites": {"Y1": {"Vzz_1e21_V_per_m2": 2.44, "asymmetry": 0.07}, "Y2": {"Vzz_1e21_V_per_m2": 2.35, "asymmetry": 0.12}, "P1": {"Vzz_1e21_V_per_m2": -1.16, "asymmetry": 0.23, "Vzz_axis": "towards a neighbouring Y"}, "P2": {"Vzz_1e21_V_per_m2": 0.64, "asymmetry": 0.06, "Vzz_axis": "towards a neighbouring Y"}, "P3": {"Vzz_1e21_V_per_m2": -0.15, "asymmetry": 0.11, "Vzz_axis": "at 50° to its shortest bond (to Y)"}, "Se": {"Vzz_1e21_V_per_m2": 0.14, "asymmetry": 0.64}}}, "ground_state": {"method": "r²SCAN", "program": "dft", "energy_above_hull_meV_per_atom": 0, "magnetic_order": "none"}, "notes_on_the_results": {"notes": ["At P3, a coarser mesh of k-points changes the gradient by 5%.", "By Löwdin's projections, P1's p orbital along the axis of Vzz holds 1.38 electrons, and the two across it 1.37 each on average; P2's p orbital along the axis of Vzz holds 1.37 electrons, and the two across it 1.37 each on average; P3's p orbital along the axis of Vzz holds 1.37 electrons, and the two across it 1.38 each on average. These counts move charge from anions to cations, so they compare only between sites with like neighbours, and to about 0.03 electron. In our tests an imbalance of under 0.2 electron followed the gradient poorly.", "At Y1, Y2 and Se, a coarser mesh of k-points may change the gradient by up to a quarter, or by 0.04 × 10²¹ V/m² where it is small."]}, "run_times": {"this_property": ["r²SCAN single point with electric field gradients, 2 runs (12 atoms): 10 s (288 k-points) and 17 s (9×9×9 k-mesh) on 16 vCPUs (AMD EPYC).", "r²SCAN single point (12 atoms, 288 k-points): 13 s on 16 vCPUs (AMD EPYC).", "Together these used 11 vCPU-minutes."]}}